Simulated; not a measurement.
{"formula": "Y4Pt3Cu", "space_group": "Pm", "property": "Bader charges", "method": {"name": "r²SCAN, with Bader's analysis of the density", "program": "our DFT code", "known_error": "In our tests on over 100 crystals, our DFT code's and VASP's mean charges of an element differed by 0.01 e in the median, and by about 0.3 e at most, in perchlorates, where our DFT code's match a calculation with all the electrons."}, "notes": ["Sites are numbered by element in the order of the structure's list, and are given only where an element's atoms differ by 0.05 e or more.", "A Bader charge is not an oxidation state: in a salt it's usually smaller, and in an alloy it also counts how the atoms share the space.", "Our own script averages the atoms' charges, and gives any maximum of the density on a bond between two like atoms of a non-metal or metalloid to those atoms.", "Electrons between the atoms, as in an electride, count as an atom's unless the density has a maximum there.", "The values leave out spin–orbit coupling."], "values": {"mean_charges_e": {"Y": 1.69, "Pt": -1.91, "Cu": -1.02}, "charges_of_unlike_sites_e": {"Pt1": -1.81, "Pt2": -2.04, "Pt3": -1.89}, "mean_basin_volumes_Å3": {"Y": 15.8, "Pt": 30.1, "Cu": 22.6}}, "structure": {"cell": {"a": 5.54, "b": 4.479, "c": 7.09, "beta": 90.33}, "sites": [["Y", "1a", 0, 0, 0], ["Y", "1a", 0.225, 0, 0.4887], ["Y", "1b", 0.502, 0.5, 0.8615], ["Y", "1b", 0.7154, 0.5, 0.359], ["Pt", "1a", 0.514, 0, 0.1306], ["Pt", "1a", 0.7315, 0, 0.644], ["Pt", "1b", 0.2007, 0.5, 0.2214], ["Cu", "1b", 0.9941, 0.5, 0.7122]], "relaxed_in": "r²SCAN", "starting_structure": "a calculated one, made by putting other elements into a structure from the Materials Project or the Crystallography Open Database and relaxing it with the learned potential PET-OMat"}, "ground_state": {"method": "r²SCAN", "program": "our DFT code", "energy_above_hull_meV_per_atom": 0, "magnetic_order": "none"}, "run_times": {"this_property": ["Our DFT code, r²SCAN single point with Bader charges (8 atoms, 480 k-points): 18 s on 16 vCPUs (AMD EPYC)."]}}